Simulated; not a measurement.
{"series": "Capture at the levels of Al_Hf–S_O in monoclinic HfO₂", "what_changes": "the charge", "about": "These values are gathered from the members' own records, and the series may have further members that aren't given here. A pair of members is compared in the methods that have both. The methods disagree on it if two put it in opposite orders, each by more than any stated margin, and it's otherwise too close to tell if one is within that margin. Signs are counted likewise. A percentage is null where the mean size is within the margin. Agreement between methods doesn't show that they're right.", "quantities": [{"quantity": "the level above the valence band, in eV", "methods_and_checks": ["DFT, in supercells of 120 to 224 sites, with the screened hybrid HSE06, r²SCAN with 1/ε∞ of exact exchange (DD-r²SCAN), the middle-range hybrid HISS and plain r²SCAN. Each has its own band edges and its own curves, along the line between the two charges' minima. A small v is a vacancy. HSE06's levels passed their lab check, missing 55 measured ones, mostly in Si, Ge and GaN, by 0.13 eV on average (10% of the gap), while HISS's and r²SCAN's failed it. HSE06's differences within a host missed by 0.14 eV, nearly their own mean size, its only three in oxides were about 0.4 eV too shallow, and no gate oxide or silicon nitride was checked."], "members": [{"member": "(+3/+2)", "note": "It lies on site 2 of O's 2 kinds (3 Hf at a mean 2.08 Å in the crystal). +2 is never the stable charge. Its own record has further notes. In Al_Hf–S_O(+3), Al has left its site. In Al_Hf–S_O(+3), S has left its site. In Al_Hf–S_O(+2), Al has left its site. In Al_Hf–S_O(+2), S has left its site.", "HSE06": 3.49, "DD-r²SCAN": 3.87, "HISS": 4.15, "r²SCAN": 2.5}, {"member": "(+1/0)", "note": "It lies on site 2 of O's 2 kinds (3 Hf at a mean 2.08 Å in the crystal). +1 is never the stable charge. 0 is never the stable charge. Its own record has further notes.", "HSE06": 2.74, "DD-r²SCAN": 3.1, "HISS": 3.41, "r²SCAN": 1.76}, {"member": "(0/-1)", "note": "It lies on site 2 of O's 2 kinds (3 Hf at a mean 2.08 Å in the crystal). 0 is never the stable charge. Its own record has further notes.", "HSE06": 1.83, "DD-r²SCAN": 2.26, "HISS": 2.33, "r²SCAN": 1.15}], "agreement": {"margin": 0.03, "all methods": {"on_each_member's_sign": {"agree": 3, "disagree": 0}, "on_each_pair's_order": {"agree": 3, "disagree": 0}}, "DD-r²SCAN against HSE06": {"on_each_member's_sign": {"agree": 3, "disagree": 0}, "on_each_pair's_order": {"agree": 3, "disagree": 0}, "mean_difference": 0.39, "mean_absolute_difference_as_percent_of_the_mean_size": 14.5, "mean_absolute_difference_in_changes_between_members_as_percent_of_their_mean_size": 4.2}, "HISS against HSE06": {"on_each_member's_sign": {"agree": 3, "disagree": 0}, "on_each_pair's_order": {"agree": 3, "disagree": 0}, "mean_difference": 0.61, "mean_absolute_difference_as_percent_of_the_mean_size": 22.7, "mean_absolute_difference_in_changes_between_members_as_percent_of_their_mean_size": 10.2}, "r²SCAN against HSE06": {"on_each_member's_sign": {"agree": 3, "disagree": 0}, "on_each_pair's_order": {"agree": 3, "disagree": 0}, "mean_difference": -0.883, "mean_absolute_difference_as_percent_of_the_mean_size": 32.9, "mean_absolute_difference_in_changes_between_members_as_percent_of_their_mean_size": 18.7}}}, {"quantity": "the mean of the two charges' relaxation energies, in eV", "methods_and_checks": ["DFT, in supercells of 120 to 224 sites, with the screened hybrid HSE06, r²SCAN with 1/ε∞ of exact exchange (DD-r²SCAN), the middle-range hybrid HISS and plain r²SCAN. Each has its own band edges and its own curves, along the line between the two charges' minima. A small v is a vacancy. These missed their lab check: 20 in HSE06, mostly in GaN, were too large by 0.17 eV on average (53% of their mean), as an offset and not a factor, though changes within a host were good to 28%."], "members": [{"member": "(+3/+2)", "note": "It lies on site 2 of O's 2 kinds (3 Hf at a mean 2.08 Å in the crystal). +2 is never the stable charge. Its own record has further notes. In Al_Hf–S_O(+3), Al has left its site. In Al_Hf–S_O(+3), S has left its site. In Al_Hf–S_O(+2), Al has left its site. In Al_Hf–S_O(+2), S has left its site. HSE06's, DD-r²SCAN's, HISS's and r²SCAN's rest on an extended curve.", "HSE06": 2.77, "DD-r²SCAN": 2.9, "HISS": 3.05, "r²SCAN": 2.5}, {"member": "(+1/0)", "note": "It lies on site 2 of O's 2 kinds (3 Hf at a mean 2.08 Å in the crystal). +1 is never the stable charge. 0 is never the stable charge. Its own record has further notes.", "HSE06": 2.33, "DD-r²SCAN": 2.42, "HISS": 2.58, "r²SCAN": 2.08}, {"member": "(0/-1)", "note": "It lies on site 2 of O's 2 kinds (3 Hf at a mean 2.08 Å in the crystal). 0 is never the stable charge. Its own record has further notes.", "HSE06": 1.26, "DD-r²SCAN": 1.33, "HISS": 1.39, "r²SCAN": 1.06}], "agreement": {"margin": 0.03, "all methods": {"on_each_member's_sign": {"agree": 3, "disagree": 0}, "on_each_pair's_order": {"agree": 3, "disagree": 0}}, "DD-r²SCAN against HSE06": {"on_each_member's_sign": {"agree": 3, "disagree": 0}, "on_each_pair's_order": {"agree": 3, "disagree": 0}, "mean_difference": 0.0967, "mean_absolute_difference_as_percent_of_the_mean_size": 4.6, "mean_absolute_difference_in_changes_between_members_as_percent_of_their_mean_size": 4.0}, "HISS against HSE06": {"on_each_member's_sign": {"agree": 3, "disagree": 0}, "on_each_pair's_order": {"agree": 3, "disagree": 0}, "mean_difference": 0.22, "mean_absolute_difference_as_percent_of_the_mean_size": 10.4, "mean_absolute_difference_in_changes_between_members_as_percent_of_their_mean_size": 9.9}, "r²SCAN against HSE06": {"on_each_member's_sign": {"agree": 3, "disagree": 0}, "on_each_pair's_order": {"agree": 3, "disagree": 0}, "mean_difference": -0.24, "mean_absolute_difference_as_percent_of_the_mean_size": 11.3, "mean_absolute_difference_in_changes_between_members_as_percent_of_their_mean_size": 4.6}}}, {"quantity": "the classical barrier to capturing an electron, in eV, where the level is in the gap and the curves give one under 2.5", "methods_and_checks": ["DFT, in supercells of 120 to 224 sites, with the screened hybrid HSE06, r²SCAN with 1/ε∞ of exact exchange (DD-r²SCAN), the middle-range hybrid HISS and plain r²SCAN. Each has its own band edges and its own curves, along the line between the two charges' minima. A small v is a vacancy. These missed their lab check: half of 16 in HSE06 were 0.12 to 2.3 eV where the measured activation energy is under 0.09, so a high one doesn't show that the real capture is slow."], "members": [{"member": "(+3/+2)", "note": "It lies on site 2 of O's 2 kinds (3 Hf at a mean 2.08 Å in the crystal). +2 is never the stable charge. Its own record has further notes. In Al_Hf–S_O(+3), Al has left its site. In Al_Hf–S_O(+3), S has left its site. In Al_Hf–S_O(+2), Al has left its site. In Al_Hf–S_O(+2), S has left its site. HSE06's, DD-r²SCAN's, HISS's and r²SCAN's rest on an extended curve.", "HSE06": 0.01, "DD-r²SCAN": 0.0, "HISS": 0.01, "r²SCAN": 0.01}, {"member": "(+1/0)", "note": "It lies on site 2 of O's 2 kinds (3 Hf at a mean 2.08 Å in the crystal). +1 is never the stable charge. 0 is never the stable charge. Its own record has further notes. r²SCAN's rests on an extended curve.", "r²SCAN": 0.07}, {"member": "(0/-1)", "note": "It lies on site 2 of O's 2 kinds (3 Hf at a mean 2.08 Å in the crystal). 0 is never the stable charge. Its own record has further notes."}]}, {"quantity": "the classical barrier to capturing a hole, in eV, where the level is in the gap and the curves give one under 2.5", "methods_and_checks": ["DFT, in supercells of 120 to 224 sites, with the screened hybrid HSE06, r²SCAN with 1/ε∞ of exact exchange (DD-r²SCAN), the middle-range hybrid HISS and plain r²SCAN. Each has its own band edges and its own curves, along the line between the two charges' minima. A small v is a vacancy. These missed their lab check: half of 16 in HSE06 were 0.12 to 2.3 eV where the measured activation energy is under 0.09, so a high one doesn't show that the real capture is slow."], "members": [{"member": "(+3/+2)", "note": "It lies on site 2 of O's 2 kinds (3 Hf at a mean 2.08 Å in the crystal). +2 is never the stable charge. Its own record has further notes. In Al_Hf–S_O(+3), Al has left its site. In Al_Hf–S_O(+3), S has left its site. In Al_Hf–S_O(+2), Al has left its site. In Al_Hf–S_O(+2), S has left its site.", "HSE06": 0.03, "DD-r²SCAN": 0.08, "HISS": 0.08, "r²SCAN": 0.01}, {"member": "(+1/0)", "note": "It lies on site 2 of O's 2 kinds (3 Hf at a mean 2.08 Å in the crystal). +1 is never the stable charge. 0 is never the stable charge. Its own record has further notes.", "HSE06": 0.03, "HISS": 0.09, "r²SCAN": 0.01}, {"member": "(0/-1)", "note": "It lies on site 2 of O's 2 kinds (3 Hf at a mean 2.08 Å in the crystal). 0 is never the stable charge. Its own record has further notes. HSE06's, HISS's and r²SCAN's rest on an extended curve.", "r²SCAN": 0.04}]}]}